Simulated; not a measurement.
{"formula": "Ca3Zn2Sn7", "space_group": "P2/m", "property": "orbital make-up of the electronic states", "method": {"name": "r²SCAN, with Löwdin's projections of the states", "program": "our DFT code", "known_error": "In our tests on 61 crystals, our DFT code and VASP agreed within 0.05 eV on a centre and 1 point on a share nine times in ten, but another choice of orbitals often changes a share by 10 to 60% of itself, and typically moves a centre by 0.1 eV, or by 0.3 for an early metal's d and 0.7 for a metal's p."}, "notes": ["Our DFT code projects the states on free atoms' orbitals, made orthogonal by Löwdin's method, and our own script averages over energy, so counts and shares are approximate.", "A shell's centre is the mean energy of the middle 80% of its filled states, over all its element's atoms, and its marks are the means around their 10% and 90% points. Its count includes its share of the bonds, so a formally empty shell has one too.", "In our tests against measurement (in arXiv:1505.05245 and arXiv:2007.11150), r²SCAN put the d states of Zn and Cd 1.6 to 3.2 eV too high.", "Energies are from the Fermi level, and states are counted down to −17 eV. A shell may have gaps between its marks, so its centre is a mean and needn't be a level. Weight in a distant band can pull a mark far out, and the centre too.", "Densities of states are of both spins, and are converged to about 5%, except beside narrow peaks and in dips. Those at the Fermi level are averaged over about 0.1 eV, so beside a steep edge they take in its tail.", "The rest of the states lies in shells that aren't named, such as most elements' outer s, or in no orbital, as between the atoms. Most metals' empty p shells aren't projected on, so their neighbours' counts and shares take in part of that weight.", "The empty d shell of Ca is projected on for the shares, and not for the counts.", "The d shell of Ca is wide enough to take in part of the neighbours' states, so its weight at the Fermi level can be too high.", "These states are calculated without spin–orbit coupling, which would split Sn 5p.", "The remaining notes are on the crystal's structure and ground state.", "r²SCAN puts grey tin, the reference for Sn, about 0.1 eV per atom too far below white tin, the metal (against the real difference in Mehl et al., arXiv:2010.07168). So a metal's formation energy can be about 0.1 eV too high for each Sn atom, as our fit to measured intermetallics also finds, with a wide scatter. That changes its energy above the hull only where elemental Sn is a competing phase."], "structure": {"cell": {"a": 4.838, "b": 4.576, "c": 14.489, "beta": 99.35}, "sites": [["Ca", "1a", 0, 0, 0], ["Ca", "2n", 0.3165, 0.5, 0.6317], ["Zn", "2m", 0.1289, 0, 0.2699], ["Sn", "1e", 0.5, 0.5, 0], ["Sn", "2m", 0.2253, 0, 0.4496], ["Sn", "2m", 0.4152, 0, 0.826], ["Sn", "2n", 0.0865, 0.5, 0.1673]], "relaxed_in": "r²SCAN", "starting_structure": "a calculated one from the Alexandria database"}, "values": {"filled_shells": {"Zn 3d": {"electrons_per_atom": 10.0, "centre_eV": -8.01, "lower_mark_eV": -8.3, "upper_mark_eV": -7.7}, "Sn 5s": {"electrons_per_atom": 1.7, "centre_eV": -7.24, "lower_mark_eV": -9.9, "upper_mark_eV": -2.3}, "Sn 5p": {"electrons_per_atom": 3.1, "centre_eV": -2.89, "lower_mark_eV": -7.2, "upper_mark_eV": -0.7}}, "states_at_the_fermi_level_per_eV_per_atom": 0.35, "mean_states_per_eV_per_atom_in_ranges_from_the_fermi_level": {"−1.5 to 0 eV": 0.42, "−0.3 to 0 eV": 0.43, "0 to 0.3 eV": 0.27, "0 to 1.5 eV": 0.44}, "shares_at_the_fermi_level_percent": {"Sn 5p": 61, "Ca 3d": 19, "Sn 5s": 11, "Zn 3d": 1, "the rest": 8}, "states_at_the_fermi_level_per_eV_per_atom_of_its_element": {"Ca 3d": 0.27, "Zn 3d": 0.012, "Sn 5s": 0.064, "Sn 5p": 0.37}}, "ground_state": {"method": "r²SCAN", "program": "our DFT code", "energy_above_hull_meV_per_atom": 121, "magnetic_order": "none"}, "notes_on_the_results": {"notes": ["Within 1.5 eV of the Fermi level the density of states, per eV and atom and averaged over about 0.1 eV, is highest (0.60) at the upper end of that range. Within 1.5 eV of the Fermi level it is lowest (0.25) at +0.20 eV."]}, "run_times": {"this_property": ["Our DFT code, r²SCAN single point with density of states, 2 runs (12 atoms, 192 k-points, 980-point k-mesh for the density of states): 35 to 93 s each on 16 vCPUs.", "Of these, the runs added for the analysis of the shells (methods run: r²SCAN) used 25 vCPU-minutes.", "Of these, the runs added for the analysis of the Fermi level (methods run: r²SCAN) used 9.3 vCPU-minutes.", "A calculation may also rest on runs that weren't added for it."]}}